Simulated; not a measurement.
{"series": "As in diamond", "what_changes": "the dopant's concentration, and with it the shape of its ordered array", "about": "These values are gathered from the members' own records, and the series may have further members that aren't given here. A pair of members is compared in the methods that have both. The methods disagree on it if two put it in opposite orders, each by more than any stated margin, and it's otherwise too close to tell if one is within that margin. Signs are counted likewise. A percentage is null where the mean size is within the margin. Agreement between methods doesn't show that they're right.", "quantities": [{"quantity": "free electrons for each dopant, with holes negative", "methods_and_checks": ["Plane-wave PAW calculations in VASP 6.6.1 (our patched build) of ordered supercells with the undoped lattice, on r²SCAN's structures (with rVV10 in a layered host), with no spin–orbit coupling. Our own script unfolds their bands onto the host's."], "members": [{"member": "0.781% of the C sites (1.4×10²¹ cm⁻³)", "note": "In HSE06 it mixes so much with the band that its mass is rough.", "HSE06": 1.0, "r²SCAN": 1.0, "TASK": 1.0, "LAK": 1.0}, {"member": "1.56% of the C sites (2.8×10²¹ cm⁻³)", "note": "In HSE06, r²SCAN, TASK and LAK its effect on the Fermi level is uncertain.", "HSE06": 1.0, "r²SCAN": 1.0, "TASK": 1.0, "LAK": 1.0}, {"member": "3.12% of the C sites (5.5×10²¹ cm⁻³)", "note": "In HSE06, r²SCAN, TASK and LAK its effect on the Fermi level is uncertain.", "HSE06": 1.0, "r²SCAN": 1.0, "TASK": 1.0, "LAK": 1.0}], "agreement": {"margin": 0.15, "all methods": {"on_each_member's_sign": {"agree": 3, "disagree": 0}, "on_each_pair's_order": {"agree": 0, "disagree": 0, "too_close_to_tell": 3}}, "r²SCAN against HSE06": {"on_each_member's_sign": {"agree": 3, "disagree": 0}, "on_each_pair's_order": {"agree": 0, "disagree": 0, "too_close_to_tell": 3}, "mean_difference": 0.0, "mean_absolute_difference_as_percent_of_the_mean_size": 0.0, "mean_absolute_difference_in_changes_between_members_as_percent_of_their_mean_size": null}, "TASK against HSE06": {"on_each_member's_sign": {"agree": 3, "disagree": 0}, "on_each_pair's_order": {"agree": 0, "disagree": 0, "too_close_to_tell": 3}, "mean_difference": 0.0, "mean_absolute_difference_as_percent_of_the_mean_size": 0.0, "mean_absolute_difference_in_changes_between_members_as_percent_of_their_mean_size": null}, "LAK against HSE06": {"on_each_member's_sign": {"agree": 3, "disagree": 0}, "on_each_pair's_order": {"agree": 0, "disagree": 0, "too_close_to_tell": 3}, "mean_difference": 0.0, "mean_absolute_difference_as_percent_of_the_mean_size": 0.0, "mean_absolute_difference_in_changes_between_members_as_percent_of_their_mean_size": null}}}, {"quantity": "the change in the gap between the host's band edges, at the undoped lattice, in eV", "methods_and_checks": ["Plane-wave PAW calculations in VASP 6.6.1 (our patched build) of ordered supercells with the undoped lattice, on r²SCAN's structures (with rVV10 in a layered host), with no spin–orbit coupling. Our own script unfolds their bands onto the host's. None of these functionals has the carriers' dynamical screening, which narrows a real doped crystal's gap, and only the hybrid has part of their exchange. The gap's narrowing by carriers missed our check: for Si in β-Ga₂O₃ and Zn in GaAs, HSE06 gave only about 12% of that inferred from measurements, and the meta-GGAs about 5%. For 11 isovalent dopants in tetrahedral hosts and In₂O₃, HSE06's change of gap, with the lattice free, always had the measured sign, and a median error of 0.02 eV, or 18% (15 to 34% in the meta-GGAs). It missed our check on the differences between one host's dopants. The array's shape matters. For 147 dopants in two shapes of cell, scaled to one concentration, r²SCAN's change of gap differed by a median of 0.012 eV (28% of it), and for one in ten by over 0.04 eV, or more than its own size. The edges are the host's own, at Γ and at 0.73 of the way from Γ to X, and each is the mean of any states that the dopant splits, at one k-point of the cell. Its own states, a split-off one or another valley may lie further into the gap."], "members": [{"member": "0.781% of the C sites (1.4×10²¹ cm⁻³)", "note": "In HSE06 it mixes so much with the band that its mass is rough.", "HSE06": -0.173, "r²SCAN": -0.128, "TASK": -0.125, "LAK": -0.136}, {"member": "1.56% of the C sites (2.8×10²¹ cm⁻³)", "note": "In HSE06, r²SCAN, TASK and LAK its effect on the Fermi level is uncertain.", "HSE06": -0.285, "r²SCAN": -0.209, "TASK": -0.207, "LAK": -0.223}, {"member": "3.12% of the C sites (5.5×10²¹ cm⁻³)", "note": "In HSE06, r²SCAN, TASK and LAK its effect on the Fermi level is uncertain.", "HSE06": -0.477, "r²SCAN": -0.353, "TASK": -0.349, "LAK": -0.384}], "agreement": {"margin": 0.01, "all methods": {"on_each_member's_sign": {"agree": 3, "disagree": 0}, "on_each_pair's_order": {"agree": 3, "disagree": 0}}, "r²SCAN against HSE06": {"on_each_member's_sign": {"agree": 3, "disagree": 0}, "on_each_pair's_order": {"agree": 3, "disagree": 0}, "mean_difference": 0.0817, "mean_absolute_difference_as_percent_of_the_mean_size": 26.2, "mean_absolute_difference_in_changes_between_members_as_percent_of_their_mean_size": 26.0}, "TASK against HSE06": {"on_each_member's_sign": {"agree": 3, "disagree": 0}, "on_each_pair's_order": {"agree": 3, "disagree": 0}, "mean_difference": 0.0847, "mean_absolute_difference_as_percent_of_the_mean_size": 27.2, "mean_absolute_difference_in_changes_between_members_as_percent_of_their_mean_size": 26.3}, "LAK against HSE06": {"on_each_member's_sign": {"agree": 3, "disagree": 0}, "on_each_pair's_order": {"agree": 3, "disagree": 0}, "mean_difference": 0.064, "mean_absolute_difference_as_percent_of_the_mean_size": 20.5, "mean_absolute_difference_in_changes_between_members_as_percent_of_their_mean_size": 18.4}}}, {"quantity": "the change in the gap once the lattice is free, in eV", "methods_and_checks": ["Plane-wave PAW calculations in VASP 6.6.1 (our patched build) of ordered supercells with the undoped lattice, on r²SCAN's structures (with rVV10 in a layered host), with no spin–orbit coupling. Our own script unfolds their bands onto the host's. None of these functionals has the carriers' dynamical screening, which narrows a real doped crystal's gap, and only the hybrid has part of their exchange. The gap's narrowing by carriers missed our check: for Si in β-Ga₂O₃ and Zn in GaAs, HSE06 gave only about 12% of that inferred from measurements, and the meta-GGAs about 5%. For 11 isovalent dopants in tetrahedral hosts and In₂O₃, HSE06's change of gap, with the lattice free, always had the measured sign, and a median error of 0.02 eV, or 18% (15 to 34% in the meta-GGAs). It missed our check on the differences between one host's dopants. The array's shape matters. For 147 dopants in two shapes of cell, scaled to one concentration, r²SCAN's change of gap differed by a median of 0.012 eV (28% of it), and for one in ten by over 0.04 eV, or more than its own size. The edges are the host's own, at Γ and at 0.73 of the way from Γ to X, and each is the mean of any states that the dopant splits, at one k-point of the cell. Its own states, a split-off one or another valley may lie further into the gap. To that is added the undoped host's change of gap, in r²SCAN, under the strain that would free the doped cell."], "members": [{"member": "0.781% of the C sites (1.4×10²¹ cm⁻³)", "note": "In HSE06 it mixes so much with the band that its mass is rough.", "HSE06": -0.212, "r²SCAN": -0.167, "TASK": -0.163, "LAK": -0.175}, {"member": "1.56% of the C sites (2.8×10²¹ cm⁻³)", "note": "In HSE06, r²SCAN, TASK and LAK its effect on the Fermi level is uncertain.", "HSE06": -0.362, "r²SCAN": -0.287, "TASK": -0.284, "LAK": -0.3}, {"member": "3.12% of the C sites (5.5×10²¹ cm⁻³)", "note": "In HSE06, r²SCAN, TASK and LAK its effect on the Fermi level is uncertain.", "HSE06": -0.633, "r²SCAN": -0.508, "TASK": -0.505, "LAK": -0.539}], "agreement": {"margin": 0.01, "all methods": {"on_each_member's_sign": {"agree": 3, "disagree": 0}, "on_each_pair's_order": {"agree": 3, "disagree": 0}}, "r²SCAN against HSE06": {"on_each_member's_sign": {"agree": 3, "disagree": 0}, "on_each_pair's_order": {"agree": 3, "disagree": 0}, "mean_difference": 0.0817, "mean_absolute_difference_as_percent_of_the_mean_size": 20.3, "mean_absolute_difference_in_changes_between_members_as_percent_of_their_mean_size": 19.0}, "TASK against HSE06": {"on_each_member's_sign": {"agree": 3, "disagree": 0}, "on_each_pair's_order": {"agree": 3, "disagree": 0}, "mean_difference": 0.085, "mean_absolute_difference_as_percent_of_the_mean_size": 21.1, "mean_absolute_difference_in_changes_between_members_as_percent_of_their_mean_size": 18.8}, "LAK against HSE06": {"on_each_member's_sign": {"agree": 3, "disagree": 0}, "on_each_pair's_order": {"agree": 3, "disagree": 0}, "mean_difference": 0.0643, "mean_absolute_difference_as_percent_of_the_mean_size": 16.0, "mean_absolute_difference_in_changes_between_members_as_percent_of_their_mean_size": 13.5}}}, {"quantity": "the Fermi level's depth into the conduction band, in eV", "methods_and_checks": ["Plane-wave PAW calculations in VASP 6.6.1 (our patched build) of ordered supercells with the undoped lattice, on r²SCAN's structures (with rVV10 in a layered host), with no spin–orbit coupling. Our own script unfolds their bands onto the host's. The rise of the absorption edge, or of the Fermi level over the valence edge, missed our check: for 10 donors in oxides and GaN, HSE06's was always above the measured one, by a median of 0.24 eV, or 82%, and the meta-GGAs' by 0.23 to 0.29 eV. It had the right order in 39 of the 41 pairs of one lab's samples that differ by over 0.05 eV. Between two shapes of cell, for 120 donors and acceptors in r²SCAN, the dopant's effect on the Fermi level differed by a median of 0.006 eV (2% of its depth), and for one in ten by over 0.04 eV (9%). Its effect on the mass differed by under 4% of the mass for nine in ten."], "members": [{"member": "0.781% of the C sites (1.4×10²¹ cm⁻³)", "note": "In HSE06 it mixes so much with the band that its mass is rough.", "HSE06": 0.253, "r²SCAN": 0.27, "TASK": 0.294, "LAK": 0.268}, {"member": "1.56% of the C sites (2.8×10²¹ cm⁻³)", "note": "In HSE06, r²SCAN, TASK and LAK its effect on the Fermi level is uncertain.", "HSE06": 0.419, "r²SCAN": 0.403, "TASK": 0.423, "LAK": 0.393}, {"member": "3.12% of the C sites (5.5×10²¹ cm⁻³)", "note": "In HSE06, r²SCAN, TASK and LAK its effect on the Fermi level is uncertain.", "HSE06": 0.617, "r²SCAN": 0.597, "TASK": 0.63, "LAK": 0.585}], "agreement": {"margin": 0.03, "all methods": {"on_each_member's_sign": {"agree": 3, "disagree": 0}, "on_each_pair's_order": {"agree": 3, "disagree": 0}}, "r²SCAN against HSE06": {"on_each_member's_sign": {"agree": 3, "disagree": 0}, "on_each_pair's_order": {"agree": 3, "disagree": 0}, "mean_difference": -0.00633, "mean_absolute_difference_as_percent_of_the_mean_size": 4.1, "mean_absolute_difference_in_changes_between_members_as_percent_of_their_mean_size": 10.2}, "TASK against HSE06": {"on_each_member's_sign": {"agree": 3, "disagree": 0}, "on_each_pair's_order": {"agree": 3, "disagree": 0}, "mean_difference": 0.0193, "mean_absolute_difference_as_percent_of_the_mean_size": 4.5, "mean_absolute_difference_in_changes_between_members_as_percent_of_their_mean_size": 10.2}, "LAK against HSE06": {"on_each_member's_sign": {"agree": 3, "disagree": 0}, "on_each_pair's_order": {"agree": 3, "disagree": 0}, "mean_difference": -0.0143, "mean_absolute_difference_as_percent_of_the_mean_size": 5.7, "mean_absolute_difference_in_changes_between_members_as_percent_of_their_mean_size": 12.9}}}, {"quantity": "the electrons' optical mass, in free electron masses", "methods_and_checks": ["Plane-wave PAW calculations in VASP 6.6.1 (our patched build) of ordered supercells with the undoped lattice, on r²SCAN's structures (with rVV10 in a layered host), with no spin–orbit coupling. Our own script unfolds their bands onto the host's. The masses missed our check against measured plasma energies: for 10 pairs of host and dopant, HSE06's median error was 32%, and the meta-GGAs' 19 to 34%. In HSE06, Mo in In₂O₃ got no mass, and counts as a miss. P in Ge was within 1%, Sn in In₂O₃ about 10% too light, C in GaAs 45% too heavy, and Nb in SrTiO₃ 65% too light. Two labs' masses for Al in ZnO themselves differ by a factor of 1.8. Between two shapes of cell, for 120 donors and acceptors in r²SCAN, the dopant's effect on the Fermi level differed by a median of 0.006 eV (2% of its depth), and for one in ten by over 0.04 eV (9%). Its effect on the mass differed by under 4% of the mass for nine in ten."], "members": [{"member": "0.781% of the C sites (1.4×10²¹ cm⁻³)", "note": "In HSE06 it mixes so much with the band that its mass is rough.", "HSE06": 0.416, "r²SCAN": 0.415, "TASK": 0.385, "LAK": 0.414}, {"member": "1.56% of the C sites (2.8×10²¹ cm⁻³)", "note": "In HSE06, r²SCAN, TASK and LAK its effect on the Fermi level is uncertain.", "HSE06": 0.45, "r²SCAN": 0.462, "TASK": 0.421, "LAK": 0.452}, {"member": "3.12% of the C sites (5.5×10²¹ cm⁻³)", "note": "In HSE06, r²SCAN, TASK and LAK its effect on the Fermi level is uncertain.", "HSE06": 0.479, "r²SCAN": 0.49, "TASK": 0.455, "LAK": 0.486}], "agreement": {"margin": 0.04, "all methods": {"on_each_member's_sign": {"agree": 3, "disagree": 0}, "on_each_pair's_order": {"agree": 1, "disagree": 0, "too_close_to_tell": 2}}, "r²SCAN against HSE06": {"on_each_member's_sign": {"agree": 3, "disagree": 0}, "on_each_pair's_order": {"agree": 1, "disagree": 0, "too_close_to_tell": 2}, "mean_difference": 0.00733, "mean_absolute_difference_as_percent_of_the_mean_size": 1.8, "mean_absolute_difference_in_changes_between_members_as_percent_of_their_mean_size": 20.6}, "TASK against HSE06": {"on_each_member's_sign": {"agree": 3, "disagree": 0}, "on_each_pair's_order": {"agree": 1, "disagree": 0, "too_close_to_tell": 2}, "mean_difference": -0.028, "mean_absolute_difference_as_percent_of_the_mean_size": 6.2, "mean_absolute_difference_in_changes_between_members_as_percent_of_their_mean_size": 11.1}, "LAK against HSE06": {"on_each_member's_sign": {"agree": 3, "disagree": 0}, "on_each_pair's_order": {"agree": 1, "disagree": 0, "too_close_to_tell": 2}, "mean_difference": 0.00233, "mean_absolute_difference_as_percent_of_the_mean_size": 0.8, "mean_absolute_difference_in_changes_between_members_as_percent_of_their_mean_size": 14.3}}}, {"quantity": "the electrons' optical mass over that of the undoped host's rigid bands with as many, less one, in %", "methods_and_checks": ["Plane-wave PAW calculations in VASP 6.6.1 (our patched build) of ordered supercells with the undoped lattice, on r²SCAN's structures (with rVV10 in a layered host), with no spin–orbit coupling. Our own script unfolds their bands onto the host's. Between two shapes of cell, for 120 donors and acceptors in r²SCAN, the dopant's effect on the Fermi level differed by a median of 0.006 eV (2% of its depth), and for one in ten by over 0.04 eV (9%). Its effect on the mass differed by under 4% of the mass for nine in ten."], "members": [{"member": "0.781% of the C sites (1.4×10²¹ cm⁻³)", "note": "In HSE06 it mixes so much with the band that its mass is rough.", "HSE06": 3.0, "r²SCAN": 1.0, "TASK": 0.0, "LAK": 0.0}, {"member": "1.56% of the C sites (2.8×10²¹ cm⁻³)", "note": "In HSE06, r²SCAN, TASK and LAK its effect on the Fermi level is uncertain.", "HSE06": 6.0, "r²SCAN": 7.0, "TASK": 5.0, "LAK": 5.0}, {"member": "3.12% of the C sites (5.5×10²¹ cm⁻³)", "note": "In HSE06, r²SCAN, TASK and LAK its effect on the Fermi level is uncertain.", "HSE06": 3.0, "r²SCAN": 5.0, "TASK": 5.0, "LAK": 5.0}], "agreement": {"margin": 8.0, "all methods": {"on_each_member's_sign": {"agree": 0, "disagree": 0, "too_close_to_tell": 3}, "on_each_pair's_order": {"agree": 0, "disagree": 0, "too_close_to_tell": 3}}, "r²SCAN against HSE06": {"on_each_member's_sign": {"agree": 0, "disagree": 0, "too_close_to_tell": 3}, "on_each_pair's_order": {"agree": 0, "disagree": 0, "too_close_to_tell": 3}, "mean_difference": 0.333, "mean_absolute_difference_as_percent_of_the_mean_size": null, "mean_absolute_difference_in_changes_between_members_as_percent_of_their_mean_size": null}, "TASK against HSE06": {"on_each_member's_sign": {"agree": 0, "disagree": 0, "too_close_to_tell": 3}, "on_each_pair's_order": {"agree": 0, "disagree": 0, "too_close_to_tell": 3}, "mean_difference": -0.667, "mean_absolute_difference_as_percent_of_the_mean_size": null, "mean_absolute_difference_in_changes_between_members_as_percent_of_their_mean_size": null}, "LAK against HSE06": {"on_each_member's_sign": {"agree": 0, "disagree": 0, "too_close_to_tell": 3}, "on_each_pair's_order": {"agree": 0, "disagree": 0, "too_close_to_tell": 3}, "mean_difference": -0.667, "mean_absolute_difference_as_percent_of_the_mean_size": null, "mean_absolute_difference_in_changes_between_members_as_percent_of_their_mean_size": null}}}, {"quantity": "the lattice's mean linear strain over the dopants' density, in Å³", "methods_and_checks": ["r²SCAN in VASP 6.6.1 (our patched build): the stress of an ordered supercell, relaxed at the undoped lattice, over the host's stiffness. Against measured lattices, for 17 dopants in Si, Ge, diamond, GaAs, GaSb and two oxides, the median error in the strain over the dopants' density was 0.25 Å³, or 9%, with every sign right, which passed our check. In those oxides, Nb's in SrTiO₃ was 1% too large, and Sn's in In₂O₃ 37% too small. It has no layered host."], "members": [{"member": "0.781% of the C sites (1.4×10²¹ cm⁻³)", "note": "In HSE06 it mixes so much with the band that its mass is rough.", "r²SCAN": 4.05}, {"member": "1.56% of the C sites (2.8×10²¹ cm⁻³)", "note": "In HSE06, r²SCAN, TASK and LAK its effect on the Fermi level is uncertain.", "r²SCAN": 4.04}, {"member": "3.12% of the C sites (5.5×10²¹ cm⁻³)", "note": "In HSE06, r²SCAN, TASK and LAK its effect on the Fermi level is uncertain.", "r²SCAN": 4.06}]}]}